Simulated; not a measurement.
{"series": "Single impacts of Ar at 25 eV on α-quartz SiO₂(0001) with 9.7 geminal silanols per nm², after adding 5.6 HF per nm², along the normal", "what_changes": "the aim", "about": "These values are gathered from the members' own records, and the series may have further members that aren't given here. A pair of members is compared in the methods that have both. The methods disagree on it if two put it in opposite orders, each by more than any stated margin, and it's otherwise too close to tell if one is within that margin. Signs are counted likewise. A percentage is null where the mean size is within the margin. Agreement between methods doesn't show that they're right.", "quantities": [{"quantity": "the share of its energy that the projectile takes away, in %", "methods_and_checks": ["Each value is from one trajectory of a neutral atom into a slab at rest, by Born–Oppenheimer dynamics in VASP in the functional that is named. It hasn't been checked against measurements. The periodic cells are small, which can change what leaves and the damage. Such cells were tested against much larger ones with Ar, on a learned potential. Where either cell lost an atom off its top, both lost as many in about 70%. The counts of broken bonds differed by 28% of their mean. Bonds are judged by distance."], "members": [{"member": "a point 0.1 Å from the highest Si atom", "note": "In r²SCAN: The Ar is reflected, and keeps 0.88 eV (3.5% of its energy). Knocked off the top: H₂O (from the loose H₃O), H₂O (loose before the impact) and H₂O (loose before the impact). Once relaxed, atoms of the slab that have moved by over 1 Å: 6 O, 2 F and 13 H (the deepest began 1.9 Å beneath the host's top), of which 2 took a like atom's place (2 with no change of bonds, as when a group turns). The furthest move is 7.34 Å. Bonds between its remaining atoms that are broken: 1 Si–O, 1 Si–F and 1 O–H. New ones: 2 O–H and 1 Si–F (0.97 to 1.58 Å). Its own record lists a doubt.", "r²SCAN": 3.5}, {"member": "point 1 of an evenly scattered sequence", "note": "In r²SCAN: The Ar is reflected, and keeps 0.88 eV (3.5% of its energy). Nothing else leaves within 382 fs. Once relaxed, atoms of the slab that have moved by over 1 Å: 1 Si, 3 O and 4 H (the deepest began 4.2 Å beneath the host's top), of which 1 took a like atom's place. The furthest move is 6.43 Å. Bonds between its remaining atoms that are broken: 3 Si–O and 1 O–H. New ones: 4 Si–O and 1 O–H (0.97 to 1.79 Å). Its own record lists a doubt.", "r²SCAN": 3.5}]}, {"quantity": "the projectile's greatest depth beneath the host's highest atom, in Å", "methods_and_checks": ["Each value is from one trajectory of a neutral atom into a slab at rest, by Born–Oppenheimer dynamics in VASP in the functional that is named. It hasn't been checked against measurements."], "members": [{"member": "a point 0.1 Å from the highest Si atom", "note": "Its own record lists a doubt.", "r²SCAN": -1.21}, {"member": "point 1 of an evenly scattered sequence", "note": "Its own record lists a doubt.", "r²SCAN": 1.03}]}, {"quantity": "the greatest kinetic energy of any of the slab's atoms, in eV", "methods_and_checks": ["Each value is from one trajectory of a neutral atom into a slab at rest, by Born–Oppenheimer dynamics in VASP in the functional that is named. It hasn't been checked against measurements."], "members": [{"member": "a point 0.1 Å from the highest Si atom", "note": "Its own record lists a doubt.", "r²SCAN": 11.08}, {"member": "point 1 of an evenly scattered sequence", "note": "Its own record lists a doubt.", "r²SCAN": 15.01}]}, {"quantity": "the potential energy at the step with the greatest force on the projectile, in eV", "methods_and_checks": ["Single points in VASP on structures from one r²SCAN trajectory for each member, counted from the slab at rest and the projectile far away. All the methods share those structures, and what an impact leaves is partly chance, so their agreement doesn't make a jump between members a trend. No such energy has been checked against a measurement."], "members": [{"member": "a point 0.1 Å from the highest Si atom", "note": "Its own record lists a doubt.", "r²SCAN": 7.01, "r²SCAN+rVV10": 6.94, "PBEsol": 6.58, "RPBE": 7.27}, {"member": "point 1 of an evenly scattered sequence", "note": "Its own record lists a doubt.", "r²SCAN": 9.15, "r²SCAN+rVV10": 9.03, "PBEsol": 8.74, "RPBE": 9.53}], "agreement": {"margin": 0.2, "all methods": {"on_each_member's_sign": {"agree": 2, "disagree": 0}, "on_each_pair's_order": {"agree": 1, "disagree": 0}}, "r²SCAN+rVV10 against r²SCAN": {"on_each_member's_sign": {"agree": 2, "disagree": 0}, "on_each_pair's_order": {"agree": 1, "disagree": 0}, "mean_difference": -0.095, "mean_absolute_difference_as_percent_of_the_mean_size": 1.2, "mean_absolute_difference_in_changes_between_members_as_percent_of_their_mean_size": 2.3}, "PBEsol against r²SCAN": {"on_each_member's_sign": {"agree": 2, "disagree": 0}, "on_each_pair's_order": {"agree": 1, "disagree": 0}, "mean_difference": -0.42, "mean_absolute_difference_as_percent_of_the_mean_size": 5.2, "mean_absolute_difference_in_changes_between_members_as_percent_of_their_mean_size": 0.9}, "RPBE against r²SCAN": {"on_each_member's_sign": {"agree": 2, "disagree": 0}, "on_each_pair's_order": {"agree": 1, "disagree": 0}, "mean_difference": 0.32, "mean_absolute_difference_as_percent_of_the_mean_size": 4.0, "mean_absolute_difference_in_changes_between_members_as_percent_of_their_mean_size": 5.6}}}, {"quantity": "the lasting energy of the relaxed slab and of all that left it, in eV", "methods_and_checks": ["Single points in VASP on structures from one r²SCAN trajectory for each member, counted from the slab at rest and the projectile far away. All the methods share those structures, and what an impact leaves is partly chance, so their agreement doesn't make a jump between members a trend. No such energy has been checked against a measurement. The periodic cells are small, which can change what leaves and the damage. Such cells were tested against much larger ones with Ar, on a learned potential. Where either cell lost an atom off its top, both lost as many in about 70%. The counts of broken bonds differed by 28% of their mean. Bonds are judged by distance."], "members": [{"member": "a point 0.1 Å from the highest Si atom", "note": "Its own record lists a doubt.", "r²SCAN": 2.24, "r²SCAN+rVV10": 2.6, "PBEsol": 2.47, "RPBE": 0.96}, {"member": "point 1 of an evenly scattered sequence", "note": "Its own record lists a doubt.", "r²SCAN": 4.86, "r²SCAN+rVV10": 4.87, "PBEsol": 4.22, "RPBE": 4.67}], "agreement": {"margin": 0.3, "all methods": {"on_each_member's_sign": {"agree": 2, "disagree": 0}, "on_each_pair's_order": {"agree": 1, "disagree": 0}}, "r²SCAN+rVV10 against r²SCAN": {"on_each_member's_sign": {"agree": 2, "disagree": 0}, "on_each_pair's_order": {"agree": 1, "disagree": 0}, "mean_difference": 0.185, "mean_absolute_difference_as_percent_of_the_mean_size": 5.2, "mean_absolute_difference_in_changes_between_members_as_percent_of_their_mean_size": 13.4}, "PBEsol against r²SCAN": {"on_each_member's_sign": {"agree": 2, "disagree": 0}, "on_each_pair's_order": {"agree": 1, "disagree": 0}, "mean_difference": -0.205, "mean_absolute_difference_as_percent_of_the_mean_size": 12.3, "mean_absolute_difference_in_changes_between_members_as_percent_of_their_mean_size": 33.2}, "RPBE against r²SCAN": {"on_each_member's_sign": {"agree": 2, "disagree": 0}, "on_each_pair's_order": {"agree": 1, "disagree": 0}, "mean_difference": -0.735, "mean_absolute_difference_as_percent_of_the_mean_size": 20.7, "mean_absolute_difference_in_changes_between_members_as_percent_of_their_mean_size": 41.6}}}]}